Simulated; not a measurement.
{"formula": "Cs2NpS2Cl2", "space_group": "I4/mmm", "property": "Mössbauer parameters", "of": {"nucleus": "237Np"}, "method": {"name": "r²SCAN+rVV10", "program": "dft", "known_error": "In our tests its isomer shifts missed 6 measured ones by 6 mm/s on average, of a range of 92."}, "notes": ["The parameters are for atoms at rest. They are calculated with harder PAW data than usual. Velocities are for the γ ray of 59.54 keV. The coupling is eQVzz, for the ground level's tabulated quadrupole moment Q of +3886 mb (Stone, IAEA, INDC(NDS)-0833, 2021).", "The isomer shift is against NpAl₂, from the density at the nucleus by a straight line that is fitted to the measured shifts of 6 sites. So few sites, of which only one is in a metal, make the known error itself unsure. The one of Np(VI) was missed by 16 mm/s when it was left out of the fit. We haven't compared this nucleus's calculated couplings with measured ones.", "Spin–orbit coupling is left out, which can move the gradients at and beside Np. In our tests it moved some heavy elements' by next to nothing, and Bi's in Bi₂Se₃ by over half.", "The gradients are those of the magnetic state, whose order, uneven filling of the orbitals or slight distortion can give a site a gradient or an asymmetry that the structure's symmetry forbids.", "The remaining notes are on the crystal's structure and ground state.", "A partly filled 5f shell has several states in r²SCAN, and a calculation can end in one that is up to 0.1 eV per atom above the lowest, with another gap and another ranking of the magnetic orders.", "The ground state's moments on neptunium are the spins alone, without the orbital moments that spin–orbit coupling brings. The real moments on neptunium, and their order, may be quite different, or they may vanish.", "r²SCAN puts the filled 5f levels of neptunium too high and the empty ones too low, so the real gap may be much wider than r²SCAN's.", "r²SCAN+rVV10 can choose the wrong magnetic order, or give one to a crystal that really has none."], "caution": "The crystal's structure or ground state is in some doubt; see the notes after the results.", "values": {"sites": {"Np": {"isomer_shift_mm_per_s": -3, "quadrupole_coupling_mm_per_s": null}}}, "structure": {"cell": {"a": 5.261, "c": 17.358}, "sites": [["Cs", "4e", 0, 0, 0.358], ["Np", "2a", 0, 0, 0], ["S", "4c", 0, 0.5, 0], ["Cl", "4e", 0, 0, 0.1574]], "relaxed_in": "r²SCAN+rVV10", "starting_structure": "a calculated one from the Alexandria database"}, "ground_state": {"method": "r²SCAN+rVV10", "program": "dft", "energy_above_hull_meV_per_atom": 53, "magnetic_order": "antiferromagnetic", "kind_of_order_is_decided_in_this_method": false}, "notes_on_the_results": {"notes": ["At Np the calculation gives a quadrupole coupling eQVzz of +28.18 mm/s, from Vzz = +14.4 along c (towards a neighbouring Cl) and η = 0.11, with Vzz in 10²¹ V/m².", "No quadrupole coupling is given as a value, since the f shell may be partly filled, and this calculation can't be relied on for which of its orbitals are filled.", "No hyperfine field is given, since at Np it usually comes mostly from the 5f electrons' orbital moment, which needs spin–orbit coupling.", "The remaining notes are on the crystal's structure and ground state.", "The magnetic order is undecided, since the states that were compared may fill their orbitals differently."]}, "run_times": {"this_property": ["r²SCAN+rVV10 single point with electric field gradients (14 atoms, 96 k-points, spin-polarised, 800 eV cutoff): 16 min on 16 vCPUs (Intel Xeon)."]}}